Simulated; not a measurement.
{"film": "hydrogenated amorphous silicon nitride (SiN:H) with 20% H", "guest": "Rh", "charge": "+1", "method": "Plane-wave PAW DFT in our DFT code, at Γ, in fixed periodic cells with one added atom of the guest. Many starts were proposed by a learned potential, and r²SCAN found every structure here, with a cutoff of 330 eV, coarse grids and a held total spin. Energies are single points at those structures, with a free spin and the program's search for lower electronic states, in r²SCAN, r²SCAN+rVV10 and PBEsol at 570 eV, and in HSE06 and DD-PBE0 at 510 eV. (The cutoffs are smooth, and the program's warnings quote their upper ends, 10% higher.) Another method may prefer another site, spin or path than r²SCAN's. DD-PBE0 is PBE0 with 1/ε∞ of exact exchange, here 0.28. A full shell with a wide gap was tested for a magnetic state only in r²SCAN. There is no spin–orbit coupling, and no thermal or zero-point term. A cell's highest filled and lowest empty Kohn–Sham levels are given where they lie at the guest, shifted for its images, which can put them outside the gap.", "cells": "The film is modelled by 5 periodic cells, with no surface, which were chosen from 12 for a low energy and a wide gap. Each was built from chosen groups, with no dangling bond, by Wooten, Winer and Weaire's bond switching on our own rough springs, at a chosen 2.5 g/cm³, so its chemistry is assumed, and a deposited film has more defects. The learned potential PET-MAD-S 1.6 then relaxed each, with or without a brief anneal, and kept whichever of 40 or more local disturbances lowered it, and r²SCAN+rVV10 relaxed it to zero stress. This record uses 4 of them. Once relaxed, the fourth has one twofold N.", "check_against_measurements": "This has only loose comparisons. r²SCAN's barrier of Cu⁺ is 31% over a tracer's 1.1 eV in a CVD nitride with 16% H (Gupta et al., Appl. Phys. Lett., 1992, where the charge is our assumption). Na⁺'s is nine times a fit to flat-band shifts, whose prefactor is too low for a hop in the bulk. In the method's main check, which it missed, singly charged ions' barriers in SiO₂ and As₂Se₃ were about a quarter too low.", "known_errors": "Cells' barriers scatter by a median 21% of their mean. A missed chain leaves a barrier too high, and a missed site too low. Searched twice as hard from another seed, 11 barriers under 2.8 eV moved by a mean of 7% (37% at worst). Higher ones are usually too high: 11 moved by a mean of 12% (39% at worst), mostly downwards. The RPA, at r²SCAN's structures, differed from 113 full shells' barriers by a mean of 4%, and VASP's r²SCAN from 14 barriers by 1%. In cells four times as large, 9 barriers at charge +1 moved by a mean of 1.4%, and 3 other saddles weren't found again. Real films have rarer and deeper traps, and other defects, than a few small cells do.", "film_alone": {"atoms_in_a_cell": {"Si": 44, "N": 62, "H": 26}, "density_g_per_cm3": 2.55, "r²SCAN_permittivity_at_Γ_as_a_median_of_three_cells": {"static": 6.71, "optical": 3.53}, "gap_at_Γ_eV": {"r²SCAN": 4.3, "r²SCAN+rVV10": 4.19, "PBEsol": 3.71, "HSE06": 5.17, "DD-PBE0": 6.19}, "flaws_summed_over_these_cells": {"N with 4 bonds": 1, "N with 2 bonds": 1}}, "definitions": "A cell's barrier is the highest top on the lowest chain of hops found that takes the guest from its lowest site to a site at least 10 Å away, and counts from the lowest site. The search, in r²SCAN, pulled the guest from the low sites in many directions, ran elastic bands between some of them, converged the saddles that mattered, and relaxed to both sides of each. The other methods were run only at the first site and r²SCAN's one or two highest tops, so they can miss their own highest. It's that atom's own barrier, with no field and no other defect. The charge is the whole cell's, and the barrier has no correction for its images. The film's strain energy is that of its atoms as they stand, with the guest taken away, over the untouched film. Its lasting change compares the last site with the first, each emptied and relaxed. Two of the film's atoms count as bonded up to 0.33 Å over their covalent radii's sum, unless both are Si, Ge, B or P and they share two or more N, O or C neighbours. A bond is listed as broken or made only if their distance also changes by over 0.5 Å, and a metal's contacts with metals, Si or Ge aren't listed.", "this_charge's_mean_energy_over_the_stablest_at_mid-gap_eV": {"r²SCAN": 0.76, "HSE06": 0.31}, "methods_spread_percent_of_r²SCAN's": 2, "methods_agree_on_the_cells'_order": true, "by_cell": {"cell 1": {"search": "10 paths that a learned potential proposed, 1017 pulls (329 of them drawing together atoms of the film that had lost a bond) and 32 bands met 477 sites and 119 converged saddles, in 44,491 force calls, of which the last 14,558 gained little or nothing.", "r²SCAN": {"lowest_site": {"film's_bonds_changed": {"broken": {"Si–H": 2}, "made": {"N–H": 1}}, "neighbours_Å": "H 1.57, H 1.84, Si 2.26, Si 2.27", "guest's_Bader_charge_e": -0.97, "cell's_moment_μB": 0, "lowest_empty_level": {"over_the_film's_valence_edge_eV": 2.59, "share_on_the_guest": 0.26}, "film's_strain_energy_eV": 5.14, "atoms_within_3.6_Å_of_the_guest_xyz": "H 0.26 1.05 -1.13; H -0.31 -1.14 1.41; Si 1.29 1.49 1.11; Si 1.47 -1.24 -1.20; H -2.41 0.87 0.08; Si 0.93 -2.09 1.42; N 1.38 -2.63 -0.16; H -1.40 -1.24 -2.45; N 0.48 3.03 1.08; N 1.42 1.03 2.77; N 3.08 -0.58 -1.04; N -1.29 -0.41 -3.03; N 0.97 -1.86 -2.80; N 2.38 -1.48 2.14; N 2.97 1.82 0.57; N -3.36 1.19 0.27"}, "highest_top": {"distance_from_the_lowest_site_Å": 6.5, "film's_bonds_changed_since_then": {"broken": {"Si–H": 2, "N–H": 1}, "made": {"Si–H": 3, "Si–N": 1}}, "neighbours_Å": "H 1.51, N 2.37, N 2.41, N 2.48, Si 2.60", "guest's_Bader_charge_e": 0.11, "cell's_moment_μB": 0, "highest_filled_level": {"over_the_film's_valence_edge_eV": 1.37, "share_on_the_guest": 0.74}, "lowest_empty_level": {"over_the_film's_valence_edge_eV": 3.25, "share_on_the_guest": 0.4}, "film's_strain_energy_eV": 5.19, "atoms_within_3.6_Å_of_the_guest_xyz": "H -1.08 -0.97 -0.42; N 1.62 -0.98 -1.42; N 1.86 1.49 -0.31; H -1.33 -1.97 0.45; N -1.97 0.88 1.22; Si -1.88 1.76 -0.32; Si 1.86 0.80 -1.91; H -0.76 2.72 -0.39; N -2.18 0.83 -1.71; H -0.03 0.42 2.87; H 1.60 2.47 -0.22; Si 2.37 -1.75 0.16; N 2.76 -0.54 1.41; Si -1.08 0.57 -2.96; N 0.55 1.23 -3.00; N 1.35 -2.87 1.05; N -0.81 -1.13 -3.05; H 1.25 -2.45 1.97; Si 3.23 0.87 0.56; N -1.56 -2.96 0.69; Si 0.83 -1.64 -3.05"}, "hops": [{"top_eV": 1.55, "top_is": "the highest point of a pull or a band, as no saddle converged", "neighbours_at_the_top_Å": "H 1.53, N 2.06, Si 2.20", "next_site_eV": 0.23, "neighbours_there_Å": "H 1.51, Si 2.26, Si 2.31, N 2.62", "guest_moves_Å": 1.2, "film's_largest_move_Å": 1.9}, {"top_eV": 2.68, "neighbours_at_the_top_Å": "H 1.51, H 1.78, N 2.20, Si 2.23", "next_site_eV": 0.33, "neighbours_there_Å": "H 1.55, H 1.57, H 1.79, Si 2.23, N 2.33", "guest_moves_Å": 2.9, "film's_largest_move_Å": 2.4, "lesser_sites_passed": 2}, {"top_eV": 3.13, "neighbours_at_the_top_Å": "H 1.51, H 1.80, H 1.84, H 1.88", "next_site_eV": 2.3, "neighbours_there_Å": "H 1.51, H 1.67, N 2.17, Si 2.48", "guest_moves_Å": 2.0, "film's_largest_move_Å": 3.2}, {"top_eV": 2.85, "neighbours_at_the_top_Å": "H 1.53, H 1.65, H 2.14, N 2.66, Si 2.77", "next_site_eV": 1.69, "neighbours_there_Å": "H 1.53, N 1.97, N 2.09, Si 2.23, N 2.71", "guest_moves_Å": 1.9, "film's_largest_move_Å": 1.1, "lesser_sites_passed": 4}, {"top_eV": 3.26, "neighbours_at_the_top_Å": "H 1.51, N 2.37, N 2.41, N 2.48, Si 2.60", "next_site_eV": 2.37, "neighbours_there_Å": "H 1.52, H 2.12, N 2.12, H 2.21, N 2.25, Si 2.27", "guest_moves_Å": 4.6, "film's_largest_move_Å": 4.8, "lesser_sites_passed": 1}, {"top_eV": 3.14, "neighbours_at_the_top_Å": "H 1.51, H 1.73, N 2.17, H 2.27, N 2.55", "next_site_eV": 1.18, "neighbours_there_Å": "H 1.53, H 1.55, N 2.18, Si 2.21, N 2.45", "guest_moves_Å": 2.8, "film's_largest_move_Å": 3.1, "lesser_sites_passed": 1}], "film's_bonds_changed_at_the_end": {"broken": {"Si–H": 3, "N–H": 1}, "made": {"Si–H": 3, "Si–N": 1}}, "lasting_change_in_the_film_eV": -0.04}}, "cell 2": {"search": "7 paths that a learned potential proposed, 395 pulls (106 of them drawing together atoms of the film that had lost a bond) and 16 bands met 266 sites and 55 converged saddles, in 21,104 force calls, of which the last 7,955 gained little or nothing.", "r²SCAN": {"lowest_site": {"film's_bonds_changed": {"broken": {"Si–H": 1}}, "neighbours_Å": "H 1.52, N 2.08, Si 2.25, N 2.31, N 2.32, N 2.33", "guest's_Bader_charge_e": -0.04, "cell's_moment_μB": 0, "highest_filled_level": {"over_the_film's_valence_edge_eV": 0.07, "share_on_the_guest": 0.31}, "lowest_empty_level": {"over_the_film's_valence_edge_eV": 2.77, "share_on_the_guest": 0.47}, "film's_strain_energy_eV": 4.46, "atoms_within_3.6_Å_of_the_guest_xyz": "H -0.89 -0.65 1.05; N -0.34 1.83 0.92; Si 1.65 -0.72 1.34; N 1.72 1.16 -1.01; N 0.34 -1.75 -1.49; N -2.14 0.40 -0.82; H -1.07 2.19 0.29; Si 1.13 2.41 0.16; H -2.58 1.10 -0.23; Si -2.73 -1.17 -0.20; N 1.94 -2.32 0.64; N -1.70 -2.59 0.07; Si 2.01 -2.11 -1.06; Si 1.09 1.22 -2.71; Si -2.00 0.85 -2.51; N 3.12 0.34 1.10; N 1.19 -1.06 3.00; Si 0.04 -1.29 -3.19; N -0.55 1.79 -2.91; Si -1.12 2.17 2.47; Si 3.38 0.46 -0.67; Si -0.79 -3.19 -1.26; N -1.54 -1.82 2.68; N -1.56 -0.65 -3.18"}, "highest_top": {"distance_from_the_lowest_site_Å": 2.9, "film's_bonds_changed_since_then": {"broken": {"Si–N": 1}, "made": {"Si–H": 1, "Si–N": 1}}, "neighbours_Å": "N 2.02, N 2.08, N 2.44, N 2.60", "guest's_Bader_charge_e": 0.38, "cell's_moment_μB": 0.0, "guest's_Hirshfeld_moment_μB": 0.03, "highest_filled_level": {"over_the_film's_valence_edge_eV": 1.06, "share_on_the_guest": 0.61}, "lowest_empty_level": {"over_the_film's_valence_edge_eV": 2.26, "share_on_the_guest": 0.57}, "film's_strain_energy_eV": 1.92, "atoms_within_3.6_Å_of_the_guest_xyz": "N 1.45 -0.66 1.24; N -0.73 -1.85 -0.60; H -1.70 -1.52 -0.51; N 1.92 1.45 -0.36; H 1.52 -1.68 1.18; N -0.37 2.57 0.14; Si 0.43 -0.10 2.58; Si 0.76 2.36 -1.12; Si -0.29 -1.43 -2.31; Si 2.71 0.23 0.38; H -1.06 -0.20 2.66; N -2.52 1.22 -0.92; N 1.18 -0.49 -2.76; N -0.20 1.77 -2.48; N 0.80 1.65 2.68; Si -1.81 1.11 -2.53; N -1.85 -0.64 -2.81; Si 0.46 3.00 1.61; Si -2.05 2.78 -0.19; H 2.31 -2.68 0.53"}, "hops": [{"top_eV": 2.8, "neighbours_at_the_top_Å": "N 2.02, N 2.08, N 2.44, N 2.60", "next_site_eV": 0.87, "neighbours_there_Å": "N 2.10, N 2.16, N 2.18, N 2.39", "guest_moves_Å": 3.3, "film's_largest_move_Å": 1.8, "lesser_sites_passed": 6}, {"top_eV": 1.89, "neighbours_at_the_top_Å": "H 1.75, N 2.15, N 2.15, N 2.65", "next_site_eV": 0.88, "neighbours_there_Å": "H 1.68, N 2.08, N 2.08, Si 2.45, N 2.46", "guest_moves_Å": 4.0, "film's_largest_move_Å": 1.1, "lesser_sites_passed": 5}, {"top_eV": 2.47, "neighbours_at_the_top_Å": "H 1.50, H 2.02, Si 2.27, N 2.64", "next_site_eV": 1.18, "neighbours_there_Å": "H 1.53, H 1.91, N 2.14, Si 2.29, N 2.30", "guest_moves_Å": 2.7, "film's_largest_move_Å": 2.8, "lesser_sites_passed": 2}, {"top_eV": 2.07, "neighbours_at_the_top_Å": "H 1.51, H 1.52, N 2.31, Si 2.55, Si 2.85", "next_site_eV": 1.27, "neighbours_there_Å": "H 1.64, H 2.04, N 2.10, N 2.15, H 2.27", "guest_moves_Å": 1.4, "film's_largest_move_Å": 2.1, "lesser_sites_passed": 2}, {"top_eV": 2.04, "neighbours_at_the_top_Å": "H 1.52, H 2.06, Si 2.21, N 2.45, N 2.54", "next_site_eV": 1.12, "neighbours_there_Å": "H 1.51, H 1.55, N 2.24, Si 2.40, Si 2.41", "guest_moves_Å": 2.2, "film's_largest_move_Å": 2.1, "lesser_sites_passed": 1}, {"top_eV": 2.54, "neighbours_at_the_top_Å": "H 1.62, N 2.02", "next_site_eV": 1.79, "neighbours_there_Å": "N 2.03, N 2.19, H 2.30, N 2.31, N 2.40", "guest_moves_Å": 3.0, "film's_largest_move_Å": 1.9, "lesser_sites_passed": 3}], "film's_bonds_changed_at_the_end": {"broken": {"Si–H": 2}, "made": {"Si–H": 3}}, "lasting_change_in_the_film_eV": 0.31}}, "cell 3": {"search": "20 paths that a learned potential proposed, 918 pulls (257 of them drawing together atoms of the film that had lost a bond) and 25 bands met 511 sites and 120 converged saddles, in 44,652 force calls, of which the last 7,917 gained little or nothing. It had gone on from a lower site that was found after it first ended.", "r²SCAN": {"lowest_site": {"film's_bonds_changed": {"broken": {"Si–N": 10, "Si–H": 2, "N–H": 2}, "made": {"Si–N": 10, "Si–H": 2, "N–H": 2}}, "neighbours_Å": "H 1.59, N 2.08, N 2.15, Si 2.25, N 2.50, N 2.52", "guest's_Bader_charge_e": 0.03, "cell's_moment_μB": 0, "highest_filled_level": {"over_the_film's_valence_edge_eV": -0.42, "share_on_the_guest": 0.31}, "lowest_empty_level": {"over_the_film's_valence_edge_eV": 2.36, "share_on_the_guest": 0.47}, "film's_strain_energy_eV": 0.54, "atoms_within_3.6_Å_of_the_guest_xyz": "H 0.04 -1.15 1.10; N -2.08 -0.01 0.07; N -0.50 1.06 -1.80; Si -1.59 -1.40 -0.74; Si 0.02 0.12 2.41; N 2.43 -0.41 -0.42; N 1.71 1.71 0.72; H 0.27 1.13 -2.47; H -2.37 -0.71 1.50; Si 2.63 0.33 1.21; H 2.59 -1.41 -0.45; H 1.42 2.25 1.55; N 1.75 -0.15 2.65; N -0.78 1.62 2.62; Si -0.98 2.71 -1.44; N -1.75 -1.26 -2.40; Si -3.17 1.16 -0.53; Si -1.87 0.36 -2.85; H -1.75 1.33 2.76; Si 1.96 2.91 -0.51; N -2.33 2.68 -0.34; H 0.69 -2.28 2.69"}, "highest_top": {"distance_from_the_lowest_site_Å": 3.0, "film's_bonds_changed_since_then": {"broken": {"N–H": 1}, "made": {"Si–H": 1}}, "neighbours_Å": "H 1.66, N 1.91, N 1.95, H 2.13, H 2.27, H 2.29", "guest's_Bader_charge_e": 0.74, "cell's_moment_μB": 0, "highest_filled_level": {"over_the_film's_valence_edge_eV": -0.32, "share_on_the_guest": 0.36}, "lowest_empty_level": {"over_the_film's_valence_edge_eV": 0.52, "share_on_the_guest": 0.44}, "film's_strain_energy_eV": 2.36, "atoms_within_3.6_Å_of_the_guest_xyz": "H -1.05 1.24 0.34; N 1.50 0.73 0.92; N -0.22 -0.92 -1.70; H 0.43 -2.09 0.11; H 1.82 -1.30 -0.39; H -1.22 -1.90 0.36; N -0.40 -2.50 0.52; Si 2.29 -0.79 0.91; Si -0.50 2.53 -0.67; Si -1.06 0.36 -2.44; N -2.46 0.37 -1.43; N -0.15 1.84 -2.21; N 1.45 -1.58 2.12; Si 1.65 2.32 1.48; N 0.53 3.13 0.49; Si 0.61 -2.28 -2.36; H -2.93 1.26 -1.25; N -1.41 -1.30 2.98; H 2.10 -0.44 -2.83; Si -0.05 -2.37 2.68; H 2.04 -2.21 -1.97"}, "hops": [{"top_eV": 3.14, "top_is": "the highest point of a pull or a band, as no saddle converged", "neighbours_at_the_top_Å": "N 2.06, N 2.09, N 2.24, N 2.28, Si 2.34", "next_site_eV": 0.12, "neighbours_there_Å": "H 1.60, N 2.08, N 2.14, Si 2.24, N 2.47, N 2.56", "guest_moves_Å": 0.0, "film's_largest_move_Å": 1.6, "lesser_sites_passed": 1}, {"top_eV": 2.9, "neighbours_at_the_top_Å": "H 1.53, H 1.55, N 2.10, N 2.16, Si 2.28, N 2.40, N 2.56", "next_site_eV": 1.54, "neighbours_there_Å": "H 1.56, H 1.61, N 2.03, N 2.11, N 2.29, N 2.46", "guest_moves_Å": 0.6, "film's_largest_move_Å": 3.6, "lesser_sites_passed": 1}, {"neighbours_at_the_top_Å": "H 1.66, N 1.91, N 1.95, H 2.13, H 2.27, H 2.29", "next_site_eV": 2.32, "neighbours_there_Å": "H 1.52, N 2.02, N 2.16, N 2.23, N 2.35, N 2.37, Si 2.40", "guest_moves_Å": 2.8, "film's_largest_move_Å": 1.9, "lesser_sites_passed": 2}, {"top_eV": 3.55, "neighbours_at_the_top_Å": "H 1.64, N 2.16, N 2.24, N 2.38, Si 2.40, N 2.48", "next_site_eV": 2.27, "neighbours_there_Å": "N 2.11, N 2.12, N 2.27, Si 2.35", "guest_moves_Å": 0.7, "film's_largest_move_Å": 1.7}, {"top_eV": 3.56, "neighbours_at_the_top_Å": "N 2.10, N 2.12, Si 2.29, N 2.40", "next_site_eV": 2.31, "neighbours_there_Å": "H 1.61, N 2.14, N 2.14, N 2.15, Si 2.20", "guest_moves_Å": 4.9, "film's_largest_move_Å": 2.2, "lesser_sites_passed": 5}, {"top_eV": 3.55, "neighbours_at_the_top_Å": "N 2.11, N 2.11, Si 2.30, N 2.50, N 2.59, Si 2.62", "next_site_eV": 2.79, "neighbours_there_Å": "H 1.59, N 2.15, N 2.28, N 2.43, Si 2.53", "guest_moves_Å": 3.4, "film's_largest_move_Å": 1.2, "lesser_sites_passed": 2}], "film's_bonds_changed_at_the_end": {"broken": {"Si–H": 1, "N–H": 2}, "made": {"Si–H": 1, "N–H": 2}}, "lasting_change_in_the_film_eV": -0.63}}, "cell 4": {"search": "21 paths that a learned potential proposed, 802 pulls (164 of them drawing together atoms of the film that had lost a bond) and 24 bands met 385 sites and 121 converged saddles, in 39,139 force calls, of which the last 7,884 gained little or nothing. It had gone on from a lower site that was found after it first ended.", "r²SCAN": {"lowest_site": {"film's_bonds_changed": {"broken": {"Si–N": 3, "Si–H": 1}, "made": {"Si–N": 3, "N–H": 1}}, "neighbours_Å": "N 2.01, Si 2.25, Si 2.33, N 2.58", "guest's_Bader_charge_e": -0.51, "cell's_moment_μB": 0, "highest_filled_level": {"over_the_film's_valence_edge_eV": -0.04, "share_on_the_guest": 0.38}, "lowest_empty_level": {"over_the_film's_valence_edge_eV": 1.83, "share_on_the_guest": 0.5}, "film's_strain_energy_eV": 2.82, "atoms_within_3.6_Å_of_the_guest_xyz": "N 1.34 1.40 0.54; Si 1.58 -0.95 -1.29; Si -0.46 1.56 -1.67; N 0.16 0.31 2.55; N 0.43 -2.31 1.50; N -1.99 -1.49 1.33; Si 1.62 1.21 2.20; H -2.71 -1.36 0.63; H -1.89 1.44 -2.12; Si 1.18 2.96 0.06; N -0.28 3.09 -0.81; Si 0.45 -1.34 2.90; N 3.10 -0.24 -0.88; Si -1.11 -2.92 1.10; N 1.72 -2.76 -1.09; H 1.21 -2.94 1.44; N 1.74 -0.64 -3.04; N -1.29 -3.29 -0.62"}, "highest_top": {"distance_from_the_lowest_site_Å": 5.3, "film's_bonds_changed_since_then": {"broken": {"Si–H": 1, "N–H": 1}, "made": {"N–H": 1}}, "neighbours_Å": "H 1.53, N 2.16, H 2.23, Si 2.26, N 2.46", "guest's_Bader_charge_e": -0.08, "cell's_moment_μB": 0, "highest_filled_level": {"over_the_film's_valence_edge_eV": 1.04, "share_on_the_guest": 0.42}, "lowest_empty_level": {"over_the_film's_valence_edge_eV": 2.38, "share_on_the_guest": 0.39}, "film's_strain_energy_eV": 4.73, "atoms_within_3.6_Å_of_the_guest_xyz": "H -1.42 -0.45 -0.33; N -1.02 1.91 0.00; H -0.30 -1.92 -1.08; Si 0.43 -0.91 2.03; H -1.85 1.41 0.34; N 1.99 -0.84 1.16; H 2.40 0.09 1.21; H -1.26 1.23 2.31; N 0.33 -2.42 -1.73; H 0.89 2.04 -2.50; Si -0.74 3.12 1.27; N 0.82 0.20 3.38; Si -1.62 2.74 -1.43; N -0.89 2.12 2.65"}, "hops": [{"top_eV": 1.36, "neighbours_at_the_top_Å": "H 1.82, N 2.04, Si 2.32, Si 2.41, N 2.73", "next_site_eV": 0.36, "neighbours_there_Å": "H 1.59, N 2.03, N 2.21, N 2.47, Si 2.53", "guest_moves_Å": 0.2, "film's_largest_move_Å": 2.8, "lesser_sites_passed": 1}, {"top_eV": 1.93, "neighbours_at_the_top_Å": "H 1.56, H 2.08, N 2.17, N 2.27, N 2.29", "next_site_eV": 0.89, "neighbours_there_Å": "H 1.51, H 1.60, N 2.24, Si 2.43, N 2.47, N 2.72", "guest_moves_Å": 0.7, "film's_largest_move_Å": 1.7}, {"top_eV": 1.58, "neighbours_at_the_top_Å": "H 1.56, H 1.61, N 2.32, Si 2.40, N 2.54, N 2.69", "next_site_eV": 0.61, "neighbours_there_Å": "H 1.53, Si 2.25, Si 2.31, N 2.72", "guest_moves_Å": 0.8, "film's_largest_move_Å": 2.3, "lesser_sites_passed": 1}, {"top_eV": 1.7, "neighbours_at_the_top_Å": "H 1.91, Si 2.25, Si 2.28", "next_site_eV": 0.87, "neighbours_there_Å": "N 2.14, Si 2.24, Si 2.29", "guest_moves_Å": 0.8, "film's_largest_move_Å": 2.7}, {"top_eV": 3.35, "neighbours_at_the_top_Å": "H 1.53, N 2.16, H 2.23, Si 2.26, N 2.46", "next_site_eV": 1.43, "neighbours_there_Å": "H 1.53, N 2.19, Si 2.34, Si 2.38", "guest_moves_Å": 8.3, "film's_largest_move_Å": 4.1, "lesser_sites_passed": 12}, {"top_eV": 2.75, "neighbours_at_the_top_Å": "H 1.92, H 2.00, Si 2.22, N 2.26, Si 2.46, N 2.46, N 2.72, Si 2.77", "next_site_eV": 2.35, "neighbours_there_Å": "N 2.10, N 2.20, Si 2.22", "guest_moves_Å": 2.9, "film's_largest_move_Å": 1.6, "lesser_sites_passed": 2}], "film's_bonds_changed_at_the_end": {"broken": {"Si–H": 1, "Si–N": 1, "N–H": 1}, "made": {"Si–N": 1, "Si–H": 1, "N–H": 1}}, "lasting_change_in_the_film_eV": 1.5}}}, "doubts": ["Some of these results are doubtful; see the notes after them."], "notes_on_the_results": {"doubts": ["In cell 3 the guest leaves the film damaged, so a lower way probably exists, which may be a collective one.", "At the lowest site in cell 4, the guest binds to or undoes a flaw of the cell's own (N with 2 bonds), which may hold some of the charge, and may be rarer in a real film.", "In cell 4 the guest leaves the film damaged, so a lower way probably exists, which may be a collective one."]}, "run_times": ["further relaxations at one charge, in r²SCAN at the searches' cutoff, in our DFT code, 4 runs (133 atoms): 78 to 89 s each on one H200.", "a stretch of the search for hops, in r²SCAN at the searches' cutoff, in our DFT code, 8 runs (133 atoms): 320 to 1,531 s each on one H200.", "searches for saddles and their ends with a learned potential, and not DFT, 12 runs (133 atoms): 233 to 688 s each on one shared H100.", "saddles from proposed paths, in r²SCAN at the searches' cutoff, in our DFT code, 4 runs (133 atoms): 210 to 280 s each on one H200.", "a stretch of the search for hops, in r²SCAN at the searches' cutoff, in our DFT code, 5 runs (133 atoms): 307 to 3,443 s each on one H100.", "bands that could complete a lower chain, in r²SCAN at the searches' cutoff, in our DFT code, 3 runs (133 atoms): 56 to 78 s each on one H100.", "single points in r²SCAN, with the search for lower states, in our DFT code, 18 runs (132 to 133 atoms): 26 to 1,011 s each on 8 vCPUs (AMD EPYC, AMD EPYC 9755, Intel Xeon).", "single points in r²SCAN, then r²SCAN+rVV10, then PBEsol, with the search for lower states, in our DFT code, 9 runs (133 atoms): 119 to 543 s each on 8 vCPUs (AMD EPYC, AMD EPYC 9755, Intel Xeon).", "single points in HSE06, then DD-PBE0, with the search for lower states, in our DFT code, 3 runs (133 atoms): 25 to 45 s each on one H200.", "single points in HSE06, then DD-PBE0, with the search for lower states, in our DFT code, 6 runs (133 atoms): 31 to 89 s each on one H100.", "relaxations of the film with the guest taken out, in r²SCAN at the searches' cutoff, in our DFT code, 6 runs (132 atoms): 139 to 381 s each on 4 vCPUs (AMD EPYC, AMD EPYC 9755, Intel Xeon).", "saddles from proposed paths, in r²SCAN at the searches' cutoff, in our DFT code, 2 runs (133 atoms): 183 to 289 s each on one H100."]}